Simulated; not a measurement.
{"formula": "Sr3Pt4Ga4", "space_group": "Immm", "property": "relaxed structure and formation energy", "method": {"name": "r²SCAN", "program": "our DFT code", "known_error": "On alloys and other crystals with few anions or none in our tests, it missed measured formation enthalpies by 0.05 eV per atom and volumes by 1.5% on average. Its competing phases and elements may have used any of our builds. Put on one zero, their energies agreed within 0.13 meV per atom in nine of ten, but about one magnetic run in fifty ended in another state."}, "notes": ["A learned potential took the relaxation's first steps, and DFT finished it. No distortion of lower symmetry was looked for, except any that an order of spins or orbitals brings, so the crystal may be unstable against one.", "The values with spin–orbit coupling rest on a further run, with no atom moved. All the others leave it out. In our tests on six compounds, our DFT code and VASP differed by 0.01 eV per atom on average in the coupling's effect on the formation energy.", "The hull is built from a list of measured and predicted phases of these elements, in the same method. Most of those were relaxed by a learned potential and then loosely by DFT, which in a few left the potential's cell as it was.", "In our tests the cohesive energies of 22 transition metals missed by 0.4 eV per atom on average, and a compound carries its elements' errors in proportion.", "The states at the Fermi level are averaged over about 0.1 eV.", "A label such as Sr1 counts that element's sites, in the structure's order.", "The formation energy is relative to fcc Sr (ferromagnetic in r²SCAN, unlike the real metal; the moments lower that metal by about 8 meV per Sr atom), fcc Pt and α-Ga.", "Our list of phases has no other structure of this formula, so none was compared."], "values": {"formation_energy_eV_per_atom": -0.906, "energy_above_hull_meV_per_atom": 21, "cohesive_energy_eV_per_atom": 4.49, "band_gap_eV": 0.0, "states_at_fermi_level_per_eV_per_atom": 0.5, "unenhanced_sommerfeld_coefficient_mJ_per_K2_per_mol_of_atoms": 1.18, "density_g_per_cm3": 8.97, "volume_Å3_per_atom": 22.24, "magnetic_order": "none", "formation_energy_with_spin_orbit_eV_per_atom": -0.88, "band_gap_with_spin_orbit_eV": 0.0, "states_at_fermi_level_with_spin_orbit_per_eV_per_atom": 0.51, "dimensions_of_bonding": 3, "is_polar": false, "nearest_neighbours_Å": {"Pt–Ga": 2.48, "Sr–Pt": 3.26}, "neighbours": {"Sr1": "8 Pt at 3.39 Å and 4 Ga at 3.39 Å", "Sr2": "6 Pt (2 at 3.26 and 4 at 3.37 Å) and 8 Ga (4 at 3.32, 2 at 3.36 and 2 at 3.47 Å)", "Pt1": "2 Ga at 2.48 Å, 1 Pt at 2.70 Å and 6 Sr (2 at 3.26 and 4 at 3.39 Å)", "Pt2": "5 Ga (1 at 2.49 and 4 at 2.55 Å) and 4 Sr at 3.37 Å", "Ga1": "4 Pt at 2.55 Å, 4 Ga at 3.11 Å and 4 Sr (2 at 3.36 and 2 at 3.47 Å)", "Ga2": "3 Pt (2 at 2.48 and 1 at 2.49 Å) and 6 Sr (4 at 3.32 and 2 at 3.39 Å)"}, "lowest_mixture_of_other_formulas": [{"formula": "SrPtGa", "space_group": "P2_13", "share_of_atoms": 0.545, "formation_energy_eV_per_atom": -0.92, "structure_is_from": "Alexandria"}, {"formula": "SrPt2Ga2", "space_group": "P4/nmm", "share_of_atoms": 0.455, "formation_energy_eV_per_atom": -0.935, "structure_is_from": "Alexandria"}], "energy_above_that_mixture_meV_per_atom": 21}, "structure": {"cell": {"a": 4.451, "b": 4.332, "c": 25.375}, "sites": [["Sr", "2a", 0, 0, 0], ["Sr", "4j", 0.5, 0, 0.3529], ["Pt", "4i", 0, 0, 0.4468], ["Pt", "4j", 0.5, 0, 0.1989], ["Ga", "4i", 0, 0, 0.2482], ["Ga", "4j", 0.5, 0, 0.1007]], "relaxed_in": "r²SCAN", "before_relaxation": {"source": "a calculated one from the Alexandria database", "space_group": "Immm", "cell": {"a": 4.401, "b": 4.439, "c": 25.612}, "sites": [["Sr", "2a", 0, 0, 0], ["Sr", "4j", 0.5, 0, 0.3538], ["Pt", "4i", 0, 0, 0.4464], ["Pt", "4j", 0.5, 0, 0.1983], ["Ga", "4i", 0, 0, 0.25], ["Ga", "4j", 0.5, 0, 0.0993]]}}, "notes_on_the_results": {"notes": ["The relaxed crystal is itself among the listed phases, one from Alexandria.", "No lower state came from starting with parallel or opposed spins."]}, "run_times": {"relaxation_and_ground_state": ["The learned potential PET-MAD, first guess at the structure, which DFT may not use (11 atoms): 14 s on 4 vCPUs (AMD EPYC).", "Our DFT code, r²SCAN single point, 9 runs (11 atoms): from 13 s (128 k-points, light settings) to 33 s (128 k-points, spin-polarised, light settings) on 4 vCPUs (AMD EPYC), summing to 3.3 min.", "Our DFT code, r²SCAN single point, 3 runs: from 18 s (11 atoms, 400 k-points) to 22 s (22 atoms, 120 k-points, spin-polarised, light settings) on 16 vCPUs (AMD EPYC), summing to 61 s.", "Our DFT code, r²SCAN relaxation, 2 runs (11 atoms): 12 s (144 k-points, 6 steps) and 19 s (400 k-points, 5 steps) on 16 vCPUs (AMD EPYC).", "Our DFT code, r²SCAN single point with band energies (11 atoms, 200 k-points, bands at 171 k-points): 17 s on 16 vCPUs (AMD EPYC).", "Our DFT code, r²SCAN single point with density of states (11 atoms, 147 k-points, 1,176-point k-mesh for the density of states): 14 s on 16 vCPUs (AMD EPYC).", "Our DFT code, r²SCAN+SOC single point with density of states (11 atoms, 147 k-points, 1,176-point k-mesh for the density of states): 50 s on 16 vCPUs (AMD EPYC).", "Together these used 60 vCPU-minutes."]}}